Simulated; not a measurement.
{"formula": "FeRu", "space_group": "P4/mmm", "property": "altermagnetism and spin splitting", "method": {"name": "r²SCAN", "program": "dft", "known_error": "Its classing of a given order agreed with a second analysis for all 137 antiferromagnets in our tests, so it is as sure as the calculated order and structure."}, "notes": ["These values belong to the calculated collinear order, which may well not be the real one, and another order would have others.", "The remaining notes are on the crystal's structure and ground state.", "r²SCAN puts the magnetic metals Cr, Fe and Co too low in energy beside many of their compounds, so one that has been made can seem unstable, most of all where that element is among its competing phases.", "r²SCAN can give a metal moments that are too large, or that the real one lacks, and can choose the wrong order."], "caution": "The crystal's structure or ground state is in some doubt; see the notes after the results.", "values": {"is_altermagnet": false, "largest_spin_moment_within_a_sphere_μB": 3.18}, "structure": {"cell": {"a": 2.99, "c": 2.918}, "sites": [["Fe", "1a", 0, 0, 0], ["Ru", "1d", 0.5, 0.5, 0.5]], "relaxed_in": "r²SCAN", "starting_structure": "a calculated one from the Open Quantum Materials Database"}, "ground_state": {"method": "r²SCAN", "program": "dft", "energy_above_hull_meV_per_atom": 48, "magnetic_order": "antiferromagnetic"}, "notes_on_the_results": {"notes": ["In the calculated order, spins are opposed in half of the Fe–Fe pairs at 2.92 Å and in none at 2.99 Å. The real crystal's pattern can be another.", "It isn't an altermagnet, since a translation takes one spin's atoms to the other's, which makes the two spins' bands the same at every k-point. None of the orders that were searched is one.", "The remaining notes are on the crystal's structure and ground state.", "The crystal's relaxation moved far from the starting structure.", "The crystal's structure is within 0.1 Å of space group Pm-3m.", "The crystal's relaxation began in space group Pmma with 4 atoms in the primitive cell, and ended within 0.03 Å of the higher symmetry of space group P4/mmm.", "A non-collinear magnetic order, of which none was calculated, is likely to be lower.", "The ground state leaves out spin–orbit coupling, which is strong on Ru, and can change or remove the moments, and with them the order and any gap."]}}